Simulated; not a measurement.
{"formula": "NaBiS2", "space_group": "R-3m", "property": "band gap", "method": {"name": "HSE06, without phonons or spin–orbit coupling, but for the values that name the coupling", "program": "dft", "known_error": "In our tests on 56 compounds of Tl, Pb or Bi, HSE06 without spin–orbit coupling missed the measured gap by 0.5 eV on average, and was usually too wide."}, "notes": ["HSE06's band edges were sought on its k-mesh, at points where the ground state's bands lie at or near their edges, and where its own levels pointed to a narrower gap. So a place that symmetry doesn't fix is usually taken from those bands, and is only rough.", "The change that spin–orbit coupling makes to the gap is from HSE06 made self-consistent with it.", "In our tests on 16 gaps under 4 eV, HSE06 with the coupling was 0.2 eV narrower than measured on average, and it can be 1 eV narrower in an ionic crystal.", "Coordinates of k are in the reciprocal axes of the conventional cell."], "caution": "The crystal's structure or ground state is in some doubt; see the notes after the results.", "structure": {"cell": {"a": 4.044, "c": 20.246}, "sites": [["Na", "3a", 0, 0, 0], ["Bi", "3b", 0, 0, 0.5], ["S", "6c", 0, 0, 0.2464]], "relaxed_in": "r²SCAN", "starting_structure": "a calculated one from the Materials Project"}, "values": {"band_gap_eV": 2.12, "gap_type": "indirect", "valence_top_at": "near k = (0.17, 0.17, 0)", "conduction_bottom_at": "zone-boundary point k = (0, 0, 1.5)", "least_direct_gap_eV": 2.25, "least_direct_gap_at": "zone-boundary point k = (0, 0, 1.5)", "band_gap_with_spin_orbit_eV": 1.49, "least_direct_gap_with_spin_orbit_eV": 1.61}, "measured": ["Measured on NaBiS2 (alloy, Fm-3m): band gap 1.4 eV (nanostructure, optical absorption)."], "ground_state": {"method": "r²SCAN", "program": "dft", "energy_above_hull_meV_per_atom": 0, "band_gap_eV": 1.82, "band_gap_with_spin_orbit_eV": 1.21, "magnetic_order": "none"}, "notes_on_the_results": {"notes": ["The remaining notes are on the crystal's structure and ground state.", "Learned potentials relaxed some other structures of this formula and put them higher, and DFT didn't calculate them, so one may still be lower."]}, "run_times": {"this_property": ["HSE06 single point with band energies, 2 runs (4 atoms): 6 s (32 k-points, bands at 1 k-point) and 7 s (108 k-points, bands at 3 k-points) on 16 vCPUs.", "HSE06+SOC single point with band energies (4 atoms, 32 k-points, bands at 1 k-point): 15 s on 16 vCPUs (AMD EPYC).", "Together these used 7.5 vCPU-minutes."]}}